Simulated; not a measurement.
{"formula": "CaTiO3", "space_group": "Pnma", "property": "electric field gradients and quadrupole couplings", "method": {"name": "r²SCAN", "program": "dft", "known_error": "In our tests on 74 crystals, 83 quadrupole couplings of various elements lay typically 10% from the measured ones, and within 25% four times in five, though small ones can be far off."}, "notes": ["The gradients are for atoms at rest. Vzz is the tensor's principal value of largest size. A coupling is the size of eQVzz/h, for the isotope's tabulated quadrupole moment Q (Stone, IAEA, INDC(NDS)-0833, 2021). A site's number counts its element's sites in the structure's order.", "The remaining notes are on the crystal's structure and ground state.", "The gap in r²SCAN is typically 20 to 30% too narrow, by our tests."], "caution": "Some of these results are doubtful; see the notes after them.", "structure": {"cell": {"a": 5.451, "b": 7.624, "c": 5.362}, "sites": [["Ca", "4c", 0.0419, 0.25, 0.4912], ["Ti", "4a", 0, 0, 0], ["O", "4c", 0.481, 0.25, 0.5768], ["O", "8d", 0.21, 0.5403, 0.7094]], "relaxed_in": "r²SCAN", "starting_structure": "a measured one from the Crystallography Open Database"}, "values": {"sites": {"Ca": {"Vzz_1e21_V_per_m2": -2.02, "asymmetry": 0.45, "isotope": "43Ca", "quadrupole_coupling_size_MHz": 1.99, "highest_NQR_line_MHz": 0.418}, "Ti": {"Vzz_1e21_V_per_m2": -0.55, "asymmetry": 0.82, "Vzz_axis": "at 31° to its shortest bond (to O)", "isotope": "49Ti", "quadrupole_coupling_size_MHz": 3.28, "highest_NQR_line_MHz": 0.652}, "O1": {"Vzz_1e21_V_per_m2": 1.67, "asymmetry": 0.43, "isotope": "17O", "quadrupole_coupling_size_MHz": 1.04, "highest_NQR_line_MHz": 0.301}, "O2": {"Vzz_1e21_V_per_m2": -1.65, "asymmetry": 1.0, "isotope": "17O", "quadrupole_coupling_size_MHz": 1.02, "highest_NQR_line_MHz": 0.271}}}, "measured": ["The measured quadrupole coupling of its Ca atoms is 2.09 MHz, for ⁴³Ca, by solid-state nuclear magnetic resonance, on a powder (Widdifield et al., Physical Chemistry Chemical Physics, 2014).", "The measured asymmetry of the field gradient of its Ca atoms is 0.75, by solid-state nuclear magnetic resonance, on a powder (Widdifield et al., Physical Chemistry Chemical Physics, 2014)."], "ground_state": {"method": "r²SCAN", "program": "dft", "energy_above_hull_meV_per_atom": 0, "magnetic_order": "none"}, "notes_on_the_results": {"notes": ["Where the asymmetry is near 1, Vzz's sign and axis say little."]}, "run_times": {"this_property": ["r²SCAN single point with electric field gradients (20 atoms, 200 k-points): 18 s on 4 vCPUs (Intel Xeon)."]}}